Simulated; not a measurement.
{"formula": "Ra2LuNpO6", "space_group": "Fm-3m", "property": "band gap", "method": {"name": "HSE06, without phonons or spin–orbit coupling", "program": "dft", "known_error": "We have no test on such magnets, and in our tests on four magnetic dioxides of actinides HSE06 missed the measured gap by 0.3 eV on average."}, "notes": ["Whether the gap is direct is judged in the zone of the magnetic cell, which is twice as large as the crystal's primitive cell and folds its bands.", "Spin–orbit coupling, which is left out, splits a partly filled f shell, and may change this gap markedly.", "The remaining notes are on the crystal's structure and ground state.", "Nearly all the compounds of Ra from which the hull is built are copies of like elements' compounds, so a missing competing phase is likelier than usual.", "A partly filled 5f shell has several states in r²SCAN, and a calculation can end in one that is up to 0.1 eV per atom above the lowest, with another gap and another ranking of the magnetic orders.", "The ground state's moments on neptunium are the spins alone, without the orbital moments that spin–orbit coupling brings. The real moments on neptunium, and their order, may be quite different, or they may vanish.", "r²SCAN puts the filled 5f levels of neptunium too high and the empty ones too low, so the real gap may be much wider than r²SCAN's, as it was by 1.5 to 2 eV in our tests of three dioxides.", "r²SCAN can choose the wrong magnetic order, or give one to a crystal that really has none."], "caution": "The crystal's structure or ground state is in some doubt; see the notes after the results.", "values": {"band_gap_eV": 3.05, "gap_type": "indirect, but nearly direct", "least_direct_gap_eV": 3.06, "band_gap_with_spin_orbit_eV": null}, "structure": {"cell": {"a": 8.717}, "sites": [["Ra", "8c", 0.25, 0.25, 0.25], ["Lu", "4a", 0, 0, 0], ["Np", "4b", 0.5, 0.5, 0.5], ["O", "24e", 0.2537, 0, 0]], "relaxed_in": "r²SCAN", "starting_structure": "a guess, made by putting other elements into another crystal's structure, with its cell estimated from like compounds, by learned potentials and a fit to DFT's volumes"}, "ground_state": {"method": "r²SCAN", "program": "dft", "energy_above_hull_meV_per_atom": 0, "band_gap_eV": 1.08, "band_gap_with_spin_orbit_eV": 0.91, "magnetic_order": "antiferromagnetic"}, "notes_on_the_results": {"notes": ["HSE06 with spin–orbit coupling isn't set up here for magnets. The change that the coupling makes in r²SCAN would leave a gap of 2.88 eV, but what it does to this partly filled shell there needn't hold in HSE06.", "The remaining notes are on the crystal's structure and ground state.", "In its magnetic order, a distortion strains the crystal by up to 0.4% and shifts atoms by up to 0.01 Å, which is averaged out in the structure that is given."]}, "run_times": {"this_property": ["HSE06 single point with band energies, 2 runs (20 atoms, 16 k-points, bands at 3 k-points, spin-polarised): 3.3 to 13 min each on 32 vCPUs.", "PBEsol+U single point, 2 runs (20 atoms, 16 k-points, spin-polarised): 23 to 25 s each on 4 vCPUs (Intel Xeon).", "PBEsol+U search for the lowest filling of the orbitals (20 atoms, 16 k-points, spin-polarised, light settings): 6.3 min on 4 vCPUs (Intel Xeon).", "Together these used 8.9 vCPU-hours."]}}